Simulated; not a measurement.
{"reaction": "[AlCl2(OAc)]2 → 2 AlCl2(OAc)", "what": "Splitting the dimer of (acetato)dichloroaluminium, in the gas", "ligands": {"OAc": "acetato"}, "about": "Each species is calculated as one uncharged molecule in vacuum, in its lowest form found, whatever its form in a real solid, liquid or vapour. Molecules are chosen to fill series, and some have never been made.", "series": ["Splitting the dimer of MCl2(OAc), in the gas", "Splitting the dimer of AlCl2Z, in the gas"], "method": {"program": "The DFT code, in Gaussian basis sets, with all electrons and scalar relativity (X2C).", "structures": "Shapes, conformers and spins were searched with the learned potential OrbMol-v2. The lowest few of each spin were then relaxed in PBE0-D3(BJ), which also gave the harmonic vibrations. That used x2c-TZVPPall on C and H, and the energies' basis on other atoms.", "energies": "Single points on those structures, each with a search for lower electronic states, in x2c-TZVPPall (quadruple zeta from K on) with added diffuse functions, and with no counterpoise correction. Open shells are unrestricted, and so is a singlet where that lowers it. Each species has the spin that is lowest in ωB97M-V, which is the main method. ωB97M(2) is a double hybrid.", "CCSD(T)": "On restricted Hartree–Fock orbitals, in x2c-TZVPPall, plus MP2's change on going to x2c-QZVPPall with added diffuse functions. Hf to Hg instead have cc-pwCVTZ-PP and cc-pwCVQZ-PP, with core potentials. The valence is correlated, with any shells just under it, and the rest is frozen. It isn't extrapolated to a complete basis.", "thermal_terms": "An ideal gas at 1 bar, of rigid rotors with PBE0-D3(BJ)'s unscaled harmonic vibrations. The entropy of modes under about 100 cm⁻¹ is damped by Grimme's formula. Only one conformer counts, so entropies and free energies of floppy molecules are rough. All the methods share these terms, and the spin–orbit shift.", "charges_and_bond_orders": "Intrinsic charges and spin populations come from the DFT code's own form of intrinsic atomic orbitals, and bond orders are Wiberg–Mayer indices in similar orbitals.", "spin_orbit_coupling": "Only degenerate radicals' first-order lowering is counted, from their PBE0 orbitals, or for a free atom from the DFT code's built-in PBE atom."}, "check_against_measurements": "This reaction counts as unchecked, as the check had too few cases like it. On 20 measured enthalpies of splitting dimers (halides of Li, Na, K, Al, Ga, In, Sn and Fe, and Al2Me6), ωB97M-V is off by a mean of 5 kJ/mol (3.1%), and passes the marks that were set beforehand.", "check_of_the_search": "Of 139 random reactions that were searched again, with 2.5 times the effort and other random starts, 0 of 263 species and 2 of 32 saddles came out over 4 kJ/mol lower. The largest fall in a barrier was 41 kJ/mol (13%). The reaction enthalpies moved by a mean of 0.1 kJ/mol (0.04%). That leaves out 1 whose repeat hadn't ended.", "products_less_reactants": {"enthalpy_at_298_K_kJ_per_mol": {"ωB97M-V": 151.3, "PBE0-D3(BJ)": 149.2, "r²SCAN-D4": 150.5, "ωB97M(2)": 141.9, "CCSD(T)": 145.7}, "agreement": "The 5 values agree on its sign. They span 9 kJ/mol, or 6% of ωB97M-V's.", "its_parts_kJ_per_mol": {"ωB97M-V electronic energy": 157.6, "spin–orbit shift": 0.0, "PBE0-D3(BJ) zero-point energy": -5.3, "heating to 298 K": -1.0}, "PBE0-D3(BJ)_entropy_at_298_K_J_per_mol_K": 184, "ωB97M-V_Gibbs_energy_at_1_bar_kJ_per_mol": {"298 K": 96, "500 K": 56, "700 K": 17}, "D3(BJ)_dispersion's_part_of_PBE0's_value_kJ_per_mol": 24.1}, "ceilings_on_the_rate": {"method": "A rough ceiling, as no path was searched: the equilibrium constant, times the rate at which the two products would rejoin if every collision of hard spheres 5 Å across did so, and at most kT/h. A barrier to rejoining, a change of spin or the need to line up makes the real rate lower, perhaps by powers of ten. It's the forward rate alone, in the high-pressure limit, so a small molecule at a reactor's pressure can be far slower, and a surface far faster. The rates aren't checked against measurements, and an error of 10 kJ/mol changes one 8-fold at 300 °C. The methods share their entropies, whose error can be tenfold too, and isn't in the spread.", "200 °C": {"log10_of_the_rate_per_s": {"ωB97M-V": 2.5, "PBE0-D3(BJ)": 2.8, "r²SCAN-D4": 2.6, "ωB97M(2)": 3.6, "CCSD(T)": 3.1}, "spread_across_methods_in_powers_of_ten": 1.0, "in_ωB97M-V": {"set_by": "the products' parting", "ΔH_kJ_per_mol": 149, "log10_of_the_prefactor_of_exp(−ΔH/RT)_per_s": 18.9}}, "300 °C": {"log10_of_the_rate_per_s": {"ωB97M-V": 5.5, "PBE0-D3(BJ)": 5.7, "r²SCAN-D4": 5.5, "ωB97M(2)": 6.3, "CCSD(T)": 6.0}, "spread_across_methods_in_powers_of_ten": 0.9, "in_ωB97M-V": {"set_by": "the products' parting", "ΔH_kJ_per_mol": 147, "log10_of_the_prefactor_of_exp(−ΔH/RT)_per_s": 18.9}}, "400 °C": {"log10_of_the_rate_per_s": {"ωB97M-V": 7.5, "PBE0-D3(BJ)": 7.7, "r²SCAN-D4": 7.6, "ωB97M(2)": 8.3, "CCSD(T)": 8.0}, "spread_across_methods_in_powers_of_ten": 0.7, "in_ωB97M-V": {"set_by": "the products' parting", "ΔH_kJ_per_mol": 146, "log10_of_the_prefactor_of_exp(−ΔH/RT)_per_s": 18.8}}}, "species": [{"species": "[AlCl2(OAc)]2", "name": "(acetato)dichloroaluminium dimer", "formula": "C4H6Al2Cl4O4", "spin": "singlet", "starts_relaxed": {"by the learned potential": 80, "by DFT, until clearly higher": 4}, "in_PBE0-D3(BJ)": {"bonds_to_the_centre": [{"ligand": "Cl", "count": 2, "distances_Å": {"Al–Cl": 2.106}, "bond_order": 0.87, "relaxed_force_constant_N_per_m": 237, "ligand's_intrinsic_charge_e": -0.41}, {"ligand": "Cl", "count": 2, "distances_Å": {"Al–Cl": 2.088}, "bond_order": 0.91, "relaxed_force_constant_N_per_m": 260, "ligand's_intrinsic_charge_e": -0.39}, {"ligand": "OAc", "count": 2, "binds": "bridging", "distances_Å": {"Al–O": [1.786, 1.819]}, "sum_of_those_bonds'_orders": 0.96, "ligand's_intrinsic_charge_e": -0.35}], "angles_degrees": {"Cl–Al–Cl": [119], "Cl–Al–O": [106, 107, 109, 110], "O–Al–O": [104]}, "distance_between_the_centres_Å": 4.08, "bond_order_between_the_centres": 0.0, "centre's_charge_e": {"intrinsic": 1.15, "Bader": 2.5}, "dipole_moment_D": 0.06, "highest_filled_level_eV": -8.91, "orbital_gap_eV": 7.11, "zero_point_energy_kJ_per_mol": 298.3, "entropy_at_298_K_J_per_mol_K": 582, "strongest_harmonic_infrared_bands_[cm⁻¹,km/mol]": [[540, 181], [600, 401], [708, 200], [1536, 802], [1666, 1397]], "atoms_Å": "Al 0.000 0.000 0.000; Cl -0.298 -0.809 1.922; Cl -0.777 1.886 -0.446; O 1.783 0.056 -0.356; C 2.546 -0.893 -0.669; C 3.952 -0.598 -1.037; O 2.147 -2.093 -0.676; H 4.201 0.441 -0.846; H 4.618 -1.272 -0.498; H 4.062 -0.819 -2.103; Al 1.527 -3.316 -1.820; Cl 2.293 -5.199 -1.343; Cl 1.842 -2.533 -3.750; O -0.259 -3.359 -1.480; C -1.024 -2.410 -1.172; C -2.434 -2.705 -0.822; O -0.623 -1.211 -1.156; H -2.686 -3.739 -1.033; H -3.093 -2.019 -1.354; H -2.552 -2.502 0.247"}}, {"species": "AlCl2(OAc)", "name": "(acetato)dichloroaluminium", "formula": "C2H3AlCl2O2", "spin": "singlet", "starts_relaxed": {"by the learned potential": 24, "by DFT, until clearly higher": 1}, "in_PBE0-D3(BJ)": {"bonds_to_the_centre": [{"ligand": "Cl", "count": 2, "distances_Å": {"Al–Cl": 2.082}, "bond_order": 0.94, "relaxed_force_constant_N_per_m": 267, "ligand's_intrinsic_charge_e": -0.38}, {"ligand": "OAc", "count": 1, "binds": "by 2 of its 2 possible donor atoms", "distances_Å": {"Al–O": [1.872, 1.873]}, "sum_of_those_bonds'_orders": 0.8, "ligand's_intrinsic_charge_e": -0.44}], "angles_degrees": {"Cl–Al–Cl": [120], "Cl–Al–O": [114], "O–Al–O": [70]}, "centre's_charge_e": {"intrinsic": 1.2, "Bader": 2.47}, "dipole_moment_D": 4.61, "highest_filled_level_eV": -9.0, "orbital_gap_eV": 7.7, "zero_point_energy_kJ_per_mol": 146.5, "entropy_at_298_K_J_per_mol_K": 383, "strongest_harmonic_infrared_bands_[cm⁻¹,km/mol]": [[582, 137], [598, 109], [769, 136], [1555, 296], [1566, 212]], "atoms_Å": "Al 0.000 0.000 0.000; Cl 1.483 1.229 -0.792; Cl -0.099 -0.333 2.053; O -1.671 0.186 -0.823; C -1.474 -0.964 -1.338; C -2.476 -1.616 -2.207; O -0.368 -1.518 -1.033; H -3.229 -2.078 -1.563; H -2.975 -0.872 -2.824; H -2.010 -2.389 -2.813"}}], "notes_on_the_results": {"remarks": ["The dimer is bridged by 2 OAc."]}, "run_times": ["search over shapes, conformers and spins, with the learned potential OrbMol-v2, 2 runs (10 to 20 atoms): 34 to 465 s each on 4 vCPUs (AMD EPYC, Intel Xeon).", "PBE0-D3(BJ) relaxations and vibrations, in the DFT code (20 atoms): 491 s on 16 vCPUs (AMD EPYC).", "single points in four functionals, with PBE0's charges and bond orders, in the DFT code (20 atoms): 166 s on 16 vCPUs (AMD EPYC).", "PBE0-D3(BJ) relaxations and vibrations, in the DFT code (10 atoms): 164 s on 4 vCPUs (AMD EPYC).", "single points in four functionals, with PBE0's charges and bond orders, in the DFT code (10 atoms): 119 s on 4 vCPUs (AMD EPYC).", "CCSD(T) in a triple-zeta basis, and MP2 in a quadruple-zeta one, in the DFT code (20 atoms): 43 s on one H200.", "CCSD(T) in a triple-zeta basis, and MP2 in a quadruple-zeta one, in the DFT code (10 atoms): 41 s on 16 vCPUs (AMD EPYC)."]}